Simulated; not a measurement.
{"formula": "CsSc2Cl7", "space_group": "P2_1/m", "property": "refractive index and optical absorption", "method": {"name": "r²SCAN+rVV10 by independent particles, moved to HSE06's gap, without excitons, local fields, phonons or spin–orbit coupling", "program": "dft", "known_error": "In our tests on 54 crystals with direct gaps over 1.2 eV, it missed the refractive index measured below the gap by 3% on average, while Abbe numbers were about a quarter too high, and absorption near the edge was often only half the measured."}, "notes": ["The onsets rest on HSE06's gap, which is too narrow in such halides, and leave out excitons, which lower a real edge and so take back part of that error. In our tests on five, that gap lay from 1.5 eV under the measured edge of absorption to 0.3 above it.", "Coordinates of k are in the reciprocal axes of the conventional cell.", "The remaining notes are on the crystal's structure and ground state.", "The gap of a halide in r²SCAN+rVV10 is typically 25 to 35% too narrow, by our tests."], "structure": {"cell": {"a": 6.296, "b": 11.974, "c": 7.33, "beta": 90.26}, "sites": [["Cs", "2e", 0.0536, 0.25, 0.3614], ["Sc", "4f", 0.4054, 0.1095, 0.8499], ["Cl", "2e", 0.1023, 0.25, 0.8633], ["Cl", "2e", 0.555, 0.25, 0.085], ["Cl", "2e", 0.5621, 0.25, 0.6304], ["Cl", "4f", 0.2436, 0.0035, 0.6208], ["Cl", "4f", 0.262, 0.499, 0.1135]], "relaxed_in": "r²SCAN+rVV10", "starting_structure": "a calculated one from the Open Quantum Materials Database"}, "values": {"refractive_index_at_long_wavelengths": 1.79, "electronic_permittivity": 3.19, "refractive_index_at_589_nm": 1.82, "refractive_index_at_589_nm_by_polarisation": {"at 31° from a": 1.77, "along b": 1.84, "at 31° from c": 1.85}, "birefringence_at_long_wavelengths": 0.071, "birefringence_at_589_nm": 0.081, "abbe_number": 31, "onset_of_direct_absorption_at_1_per_μm_eV": 4.83, "onset_above_band_gap_eV": 0.14, "onset_of_direct_absorption_at_10_per_μm_eV": 5.22, "direct_absorption_at_589_nm_per_μm": 0, "efficiency_of_an_ideal_solar_cell_0.5_μm_thick_by_direct_absorption_percent": 0.0}, "ground_state": {"method": "r²SCAN+rVV10", "program": "dft", "energy_above_hull_meV_per_atom": 19, "magnetic_order": "none"}, "notes_on_the_results": {"notes": ["Every transition is moved up by 1.07 eV, which makes the least direct gap 4.81 eV, as in HSE06. The band gap in HSE06 is 4.69 eV, and without phonons nothing is absorbed between the two.", "The transition across r²SCAN+rVV10's least direct gap, at the zone-boundary point k = (0.5, 0, 0), is weak: its Kane energy 2|p|²/m is 0.04 eV, as a mean over polarisations. The first transition at that point whose mean Kane energy is 1 eV or more lies 0.75 eV higher.", "The polarisations' onsets lie close together: their spread, from where one reaches 1 per μm to where all do, is 0.05 eV.", "Up to 12 eV, the mean ε₂, smoothed by 0.1 eV, has peaks of 3.0 at 6.2 eV, 3.6 at 7.9 eV and 2.4 at 9.6 eV."]}, "run_times": {"this_property": ["HSE06 single point with band energies (20 atoms, 12 k-points, bands at 8 k-points): 26 s on 16 vCPUs (AMD EPYC).", "r²SCAN+rVV10 single point with independent-particle optics (20 atoms, 36 k-points, 18-point k-mesh for the optics, 199 bands, k·p interpolation between the k-points): 41 s on 16 vCPUs (Intel Xeon).", "r²SCAN+rVV10 single point with independent-particle optics (20 atoms, 36 k-points, 1 k-point for the optics, 69 empty bands): 20 s on 16 vCPUs (Intel Xeon).", "Together these used 23 vCPU-minutes."]}}